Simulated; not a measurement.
{"formula": "Tl3Cu3Ta2S8", "space_group": "C2", "property": "point defect", "of": {"defect": "Cu on Ta's site"}, "method": {"name": "DD-RSH-CAM supercell at one k-point, with the atoms held where r²SCAN+rVV10 left them after a search in PBEsol, and corrected for its size", "program": "VASP 6.6.1, with our DFT code for the band gap and the permittivities, and pydefect 0.10.1 for the correction"}, "notes": ["Charges from +2 to −4 were calculated, in a supercell of 64 atoms whose images lie 11.7 Å apart. There, at one mean-value k-point, away from Γ, VASP relaxed 27 defect structures with PBEsol, and then, with r²SCAN+rVV10, the best at each charge that the defect held. A relaxation stops, often at its first step in the second functional, once it is predicted to gain under 4 meV more in the first or 8 meV in the second, and that gain is counted. One that runs out of steps may have up to 50 meV left. The size correction (after Kumagai and Oba) uses a static permittivity of 13.4 to 18.8 by axis.", "Where Cu has a partly filled d or f shell, its levels are less sure, since its structures and spins come from semilocal functionals, and a hybrid too can misplace such a shell.", "Each charge's spin was chosen at a k-point that splits degenerate levels, and in PBEsol unless another came close there, so a higher one may be the true one. Only the nearest neighbours are listed, so longer bonds may be left out.", "The remaining notes are on the crystal's structure and ground state.", "r²SCAN+rVV10 puts Cu's and Ag's filled d levels too high, so such a compound's gap is typically 0.6 to 1.1 eV too narrow, and can close.", "With spin–orbit coupling a gap in r²SCAN+rVV10 is usually too narrow, so it needn't be nearer the real one than the gap without."], "caution": "Some of these results are doubtful; see the notes after them.", "values": {"host_band_gap_eV": 3.1, "stable_charges": [1, -1, -2, -3, -4], "transition_levels": [{"charges": "+1/-1", "above_valence_band_eV": 1.18, "below_conduction_band_eV": 1.92}, {"charges": "-1/-2", "above_valence_band_eV": 1.55, "below_conduction_band_eV": 1.55}, {"charges": "-2/-3", "above_valence_band_eV": 1.79, "below_conduction_band_eV": 1.31}, {"charges": "-3/-4", "above_valence_band_eV": 2.51, "below_conduction_band_eV": 0.59}]}, "structure": {"cell": {"a": 19.234, "b": 5.514, "c": 7.237, "beta": 96.31}, "sites": [["Tl", "2a", 0, 0, 0], ["Tl", "4c", 0.1785, 0.5091, 0.2071], ["Cu", "2b", 0, 0.747, 0.5], ["Cu", "4c", 0.1263, 0.2452, 0.6808], ["Ta", "4c", 0.1317, 0.7449, 0.6911], ["S", "4c", 0.0383, 0.5094, 0.7564], ["S", "4c", 0.0945, 0.9798, 0.436], ["S", "4c", 0.1663, 1.0016, 0.9319], ["S", "4c", 0.2191, 0.4918, 0.6293]], "relaxed_in": "r²SCAN+rVV10", "starting_structure": "a calculated one from the Materials Project"}, "ground_state": {"method": "r²SCAN+rVV10", "program": "our DFT code", "energy_above_hull_meV_per_atom": 0, "magnetic_order": "none"}, "notes_on_the_results": {"notes": ["VASP then ran DD-RSH-CAM on eight of the defect's structures and on the perfect cell, with the atoms held. Those are the states that were stable in r²SCAN or might become so, with any other spin that lay lowest in PBEsol but that neither of the two could hold, and the hybrid hasn't tested any other charge. The valence-band top is the perfect cell's highest level, moved by r²SCAN's step from its k-point to the true top, and the gap of 3.1 eV is DD-RSH-CAM's by our DFT code. These values leave out spin–orbit coupling, which narrows the ground state's gap by 0.22 eV. DD-RSH-CAM's share of exact exchange falls from 100% at short range to 16% at long range, which is the inverse of the crystal's electronic permittivity, and is half way between at 0.4 Å. Where a band edge is made of d levels whose shell isn't full, DD-RSH-CAM's gap can be far too wide: by 1 to 3 eV in the monoxides from MnO to NiO (Liu et al., 2020, J. Phys.: Condens. Matter 32, 015502). In our tests it is 0.7 eV too wide in TiO₂, whose shell is empty, and in LiCoO₂, whose cobalt has no moment, it is 6.5 eV where HSE06 gives 4.2. In our tests DD-RSH-CAM gives Cu₂O its measured gap, but makes those of CuCl, CuBr and CuI 0.5 to 0.8 eV too wide.", "As the Fermi level rises through the gap, the defect's charge goes from +1 to −1, then −2, then −3, then −4. (+1/−1) lies 1.18 eV above the valence-band top and 1.92 eV below the conduction-band bottom. It takes more than one electron at once (negative U), and there the charge 0 lies 0.17 eV higher. (−1/−2) lies 1.55 eV above the valence-band top and 1.55 eV below the conduction-band bottom. (−2/−3) lies 1.79 eV above the valence-band top and 1.31 eV below the conduction-band bottom. (−3/−4) lies 2.51 eV above the valence-band top and 0.59 eV below the conduction-band bottom.", "Counting from the valence-band top, the study from r²SCAN+rVV10's energies, in HSE06's gap of 2.6 eV, has (+2/+1) at 0.20 eV; (+1/0) at 0.50 eV; (0/−1) at 0.63 eV; (−1/−2) at 1.13 eV; (−2/−3) at 1.58 eV; (−3/−4) at 1.91 eV. That puts (+2/+1) 2.42 eV, (+1/0) 2.12 eV, (0/−1) 1.99 eV, (−1/−2) 1.49 eV, (−2/−3) 1.04 eV and (−3/−4) 0.71 eV below HSE06's conduction-band bottom.", "At a charge of −4, it has 4 S at 2.34 to 2.47 Å and 3 Cu at 2.51 to 2.78 Å, where Ta had 4 S at 2.27 to 2.31 Å and 3 Cu at 2.76 Å, and 3 Tl atoms have moved 0.6 to 0.8 Å towards the defect's site. At a charge of −3, with one unpaired electron and 84% of the atoms' spin on one Cu, it has 4 S at 2.28 to 2.41 Å and 3 Cu at 2.56 to 2.86 Å, where Ta had 4 S at 2.27 to 2.31 Å and 3 Cu at 2.76 Å. At a charge of −2, with two unpaired electrons and 83% of the atoms' spin on two Cu, it has 4 S at 2.27 to 2.34 Å and 3 Cu at 2.57 to 2.80 Å, where Ta had 4 S at 2.27 to 2.31 Å and 3 Cu at 2.76 Å. At a charge of −1, with three unpaired electrons and 84% of the atoms' spin on three Cu, it has 4 S at 2.23 to 2.31 Å and 3 Cu at 2.65 to 2.72 Å, where Ta had 4 S at 2.27 to 2.31 Å and 3 Cu at 2.76 Å. At a charge of +1, with one unpaired electron and 88% of the atoms' spin on three Cu, it has 3 S at 2.14 to 2.31 Å and 3 Cu at 2.44 to 2.85 Å, where Ta had 4 S at 2.27 to 2.31 Å and 3 Cu at 2.76 Å (of which 1 S is now 2.64 Å away), and lies 0.9 Å off the site, and 2 S atoms have moved 0.9 to 1.0 Å off their sites, and two S have formed a bond of 2.07 Å.", "At a charge of −1, DD-RSH-CAM leaves a force of 1.6 eV/Å, net of any in the perfect cell, on an atom, so that state might gain up to some tenths of an eV by relaxing.", "In r²SCAN another spin lay about as low at a charge of +1. The hybrid may not have been run with that spin, so such a charge may be more stable than it seems here."], "on_the_method": {"known_error": "This sort of defect wasn't checked systematically, but donors' levels deeper than 0.1 eV were 0.4 eV from measured ones on average, and anion vacancies' 0.2 eV."}}, "run_times": {"this_property": ["Our DFT code, r²SCAN DFPT permittivity and Born charges with their ground state (16 atoms, 48 k-points, further k-points of its own for the field's response): 37 s on 16 vCPUs (AMD EPYC).", "Our DFT code, RPA@r²SCAN dielectric matrix at one q-point with its ground state (16 atoms, 4 k-points, 1,591 empty bands, 150 eV screening cutoff): 1.9 min on 16 vCPUs (Intel Xeon).", "Our DFT code, DD-RSH-CAM single point (16 atoms, 30 k-points): 2.4 min on 16 vCPUs (AMD EPYC).", "Our DFT code, DD-RSH-CAM's screened stand-in single point with band energies (16 atoms, 30 k-points, bands at 2 k-points): 2.7 min on 16 vCPUs (AMD EPYC).", "Our DFT code, r²SCAN single point (16 atoms, 30 k-points): 19 s on 4 vCPUs (AMD EPYC).", "Our DFT code, r²SCAN single point (16 atoms, 135 k-points): 12 s on 16 vCPUs (AMD EPYC).", "Our DFT code, r²SCAN single point with band energies, 2 runs (16 atoms, 30 k-points): 11 s (bands at 27 k-points) and 27 s (bands at 79 k-points) on 16 vCPUs (AMD EPYC).", "Our DFT code, HSE06 single point with band energies (16 atoms, 30 k-points, bands at 2 k-points): 3.1 min on 16 vCPUs (Intel Xeon).", "Our DFT code, r²SCAN single point with band energies (16 atoms, 48 k-points, bands at 4 k-points): 36 s on 4 vCPUs (Intel Xeon).", "Our DFT code, r²SCAN DFPT Γ-point phonons, permittivity and Born charges with their ground state (16 atoms, 48 k-points, further k-points of its own for the field's response): 2.4 min on 16 vCPUs (Intel Xeon).", "Our DFT code, r²SCAN DFPT Γ-point phonons with their ground state (16 atoms, 162 k-points): 4.1 min on 16 vCPUs (Intel Xeon).", "pydefect, finite-size charge corrections, 43 runs: 2 to 5 s each on 4 vCPUs, summing to 2.0 min.", "Its runs, timed or not, include those on the perfect crystal, and the semilocal search for the defect's structures."]}}